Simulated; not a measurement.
{"formula": "Ca3Ir2As3", "space_group": "Cmcm", "property": "Mössbauer parameters", "of": {"nucleus": "193Ir"}, "method": {"name": "r²SCAN", "program": "dft", "known_error": "These runs use's own PAW data, which differ from the ground state's."}, "notes": ["Spin–orbit coupling is left out, which can move the gradients at and beside Ir. In our tests it moved some heavy elements' by next to nothing, and Bi's in Bi₂Se₃ by over half."], "structure": {"cell": {"a": 4.31, "b": 10.766, "c": 14.321}, "sites": [["Ca", "4c", 0, 0.1368, 0.25], ["Ca", "8f", 0, 0.4172, 0.1096], ["Ir", "8f", 0, 0.2968, 0.6008], ["As", "4c", 0, 0.8324, 0.25], ["As", "8f", 0, 0.1395, 0.0362]], "relaxed_in": "r²SCAN", "starting_structure": "a calculated one from the Alexandria database"}, "values": {"sites": {"Ir": {"isomer_shift_mm_per_s": 0.05, "quadrupole_splitting_mm_per_s": 2.92, "Vzz_1e21_V_per_m2": 18.9, "asymmetry": 0.1, "Vzz_axis": "towards a neighbouring As"}}}, "ground_state": {"method": "r²SCAN", "program": "dft", "energy_above_hull_meV_per_atom": 66, "magnetic_order": "none"}, "notes_on_the_results": {"notes": ["The parameters are for atoms at rest. Velocities are for the γ ray of 73 keV. The splitting has the sign of eQVzz, for the ground level's tabulated quadrupole moment Q of +751 mb (Stone, IAEA, INDC(NDS)-0833, 2021).", "By Löwdin's projections in the DFT code, Ir's d orbitals hold 8.16 electrons, and dxy + dx²−y² − (dxz + dyz)/2 − dz² is −0.04, with z along the axis of Vzz. These counts move charge from anions to cations, so they compare only between sites with like neighbours, and to about 0.03 electron. A positive imbalance makes Vzz more positive, but uneven p orbitals, which aren't counted, often outweigh it.", "The isomer shift is against Ir metal, from the density at the nucleus by a straight line that is fitted to the measured shifts of 7 sites. So few sites make the known error itself unsure, and five of them are complex ions, which we calculated in salts of our own choice."]}, "run_times": {"this_property": ["r²SCAN single point with electric field gradients (16 atoms, 648 k-points): 5.0 min on 4 vCPUs (Intel Xeon).", "r²SCAN single point with electric field gradients on a coarser k-mesh as a check (16 atoms, 288 k-points): 3.8 min on 4 vCPUs (Intel Xeon).", "r²SCAN single point (16 atoms, 288 k-points): 13 s on 16 vCPUs (AMD EPYC).", "Together these used 38 vCPU-minutes."]}}